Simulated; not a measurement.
{"formula": "TlCdMoF7", "space_group": "Cmcm", "property": "Bader charges", "method": {"name": "r²SCAN+U (U = 2.7 eV on Mo), with Bader's analysis of the density", "program": "our DFT code", "known_error": "In our tests on over 100 crystals, our DFT code's and VASP's mean charges of an element differed by 0.01 e in the median, and by about 0.3 e at most, in perchlorates, where our DFT code's match a calculation with all the electrons."}, "notes": ["A Bader charge is not an oxidation state: in a salt it's usually smaller, and in an alloy it also counts how the atoms share the space.", "Our own script averages the atoms' charges, and gives any maximum of the density on a bond between two like atoms of a non-metal or metalloid to those atoms.", "The values leave out spin–orbit coupling.", "The remaining notes are on the crystal's structure and ground state.", "The gap in r²SCAN+U may be too narrow, but a U on Mo or W can also open a gap in a crystal that is really a metal.", "r²SCAN+U can choose the wrong magnetic order, or give one to a crystal that really has none."], "caution": "The crystal's structure or ground state is in some doubt; see the notes after the results.", "values": {"mean_charges_e": {"Tl": 0.93, "Cd": 1.57, "Mo": 2.63, "F": -0.73}, "mean_basin_volumes_Å3": {"Tl": 30.5, "Cd": 13.4, "Mo": 10.1, "F": 14.4}}, "structure": {"cell": {"a": 6.756, "b": 10.905, "c": 8.46}, "sites": [["Tl", "4a", 0, 0, 0], ["Cd", "4c", 0, 0.3095, 0.25], ["Mo", "4c", 0, 0.6956, 0.25], ["F", "4c", 0, 0.5144, 0.25], ["F", "8f", 0, 0.298, 0.5118], ["F", "8g", 0.1731, 0.8488, 0.25], ["F", "8g", 0.2109, 0.1428, 0.25]], "relaxed_in": "r²SCAN+U (U = 2.7 eV on Mo)", "starting_structure": "a calculated one from the Open Quantum Materials Database"}, "ground_state": {"method": "r²SCAN+U", "program": "our DFT code", "energy_above_hull_meV_per_atom": 0, "magnetic_order": "ferromagnetic", "kind_of_order_is_decided_in_this_method": false}, "notes_on_the_results": {"notes": ["The remaining notes are on the crystal's structure and ground state.", "The magnetic order is undecided, since the lowest states are too close to rank with confidence.", "The gap depends on the order: in r²SCAN+U and on the same k-points, another state, with opposed spins and no net moment, has a gap that is 0.16 eV wider."]}, "run_times": {"this_property": ["Our DFT code, r²SCAN+U single point with Bader charges (20 atoms, 144 k-points, spin-polarised): 18 s on 16 vCPUs (AMD EPYC)."]}}